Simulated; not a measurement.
{"formula": "Tl2PbNp3O12", "space_group": "C2/m", "property": "Mössbauer parameters", "of": {"nucleus": "237Np"}, "method": {"name": "r²SCAN", "program": "dft", "known_error": "In our tests its isomer shifts missed 6 measured ones by 6 mm/s on average, of a range of 92."}, "notes": ["The parameters are for atoms at rest. They are calculated with harder PAW data than usual. Velocities are for the γ ray of 59.54 keV. They are calculated without the U, on the structure and in the magnetic order that r²SCAN+U gave. The coupling is eQVzz, for the ground level's tabulated quadrupole moment Q of +3886 mb (Stone, IAEA, INDC(NDS)-0833, 2021). A site's number counts its element's sites in the structure's order.", "The isomer shift is against NpAl₂, from the density at the nucleus by a straight line that is fitted to the measured shifts of 6 sites. So few sites, of which only one is in a metal, make the known error itself unsure. The one of Np(VI) was missed by 16 mm/s when it was left out of the fit. We haven't compared this nucleus's calculated couplings with measured ones.", "Spin–orbit coupling is left out, which can move the gradients at and beside Tl, Pb and Np. In our tests it moved some heavy elements' by next to nothing, and Bi's in Bi₂Se₃ by over half.", "The gradients are those of the magnetic state, whose order, uneven filling of the orbitals or slight distortion can give a site a gradient or an asymmetry that the structure's symmetry forbids.", "The remaining notes are on the crystal's structure and ground state.", "The ground state's moments on neptunium are the spins alone, without the orbital moments that spin–orbit coupling brings. The real moments on neptunium, and their order, may be quite different, or they may vanish.", "The ground state's two gaps alone don't show whether spin–orbit coupling has inverted the bands.", "With spin–orbit coupling a gap in r²SCAN+U is usually too narrow, unless the bands are inverted, so it needn't be nearer the real one than the gap without.", "r²SCAN+U can choose the wrong magnetic order, or give one to a crystal that really has none.", "With a U, an order of the f orbitals can distort a crystal far more than it really does."], "caution": "The crystal's structure or ground state is in some doubt; see the notes after the results.", "structure": {"cell": {"a": 11.917, "b": 8.087, "c": 7.138, "beta": 116.2}, "sites": [["Tl", "4i", 0.3813, 0, 0.5884], ["Pb", "2a", 0, 0, 0], ["Np", "2c", 0, 0, 0.5], ["Np", "4e", 0.25, 0.25, 0], ["O", "4i", 0.1353, 0, 0.4401], ["O", "4i", 0.2556, 0, 0.1063], ["O", "8j", 0.0818, 0.1863, 0.7479], ["O", "8j", 0.16, 0.2993, 0.1438]], "relaxed_in": "r²SCAN+U (U = 1 eV on Np)", "starting_structure": "a calculated one from the Alexandria database"}, "values": {"sites": {"Np1": {"isomer_shift_mm_per_s": -57, "quadrupole_coupling_mm_per_s": null}, "Np2": {"isomer_shift_mm_per_s": -80, "quadrupole_coupling_mm_per_s": null}}, "mean_isomer_shift_mm_per_s": -73}, "ground_state": {"method": "r²SCAN+U", "program": "dft", "energy_above_hull_meV_per_atom": 115, "magnetic_order": "ferromagnetic", "kind_of_order_is_decided_in_this_method": false}, "notes_on_the_results": {"notes": ["At Np1 the calculation gives a quadrupole coupling eQVzz of +149.14 mm/s, from Vzz = +76.2 towards a neighbouring O and η = 0.33, with Vzz in 10²¹ V/m².", "At Np2 the calculation gives a quadrupole coupling eQVzz of +200.78 mm/s, from Vzz = +103 towards a neighbouring O and η = 0.27, with Vzz in 10²¹ V/m².", "No quadrupole coupling is given as a value, since the f shell may be partly filled, and this calculation can't be relied on for which of its orbitals are filled.", "No hyperfine field is given, since at Np it usually comes mostly from the 5f electrons' orbital moment, which needs spin–orbit coupling.", "The remaining notes are on the crystal's structure and ground state.", "The crystal's relaxation began in space group R-3m with 18 atoms in the primitive cell, and didn't keep that symmetry.", "The magnetic order is undecided, since the lowest states are too close to rank with confidence. The spins lie 7.1 Å or more apart and hardly couple, so they would be paramagnetic at all but the lowest temperatures.", "The electrons with a U may settle in several states, and this is the lowest that a search found in this cell."]}, "run_times": {"this_property": ["r²SCAN single point (18 atoms, 36 k-points, spin-polarised): 86 s on 4 vCPUs (Intel Xeon).", "r²SCAN single point (18 atoms, 144 k-points, spin-polarised): 61 s on 16 vCPUs (Intel Xeon).", "r²SCAN single point with electric field gradients (18 atoms, 144 k-points, spin-polarised, 800 eV cutoff): 1.8 min on 16 vCPUs (Intel Xeon).", "Together these used 50 vCPU-minutes."]}}